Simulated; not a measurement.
{"formula": "WMnPt2", "space_group": "P4/mmm", "property": "electric field gradients and quadrupole couplings", "method": {"name": "r²SCAN", "program": "dft", "known_error": "These runs use the DFT code's usual PAW data, as the ground state did."}, "notes": ["The gradients are for atoms at rest. Vzz is the tensor's principal value of largest size. A coupling is the size of eQVzz/h, for the isotope's tabulated quadrupole moment Q (Stone, IAEA, INDC(NDS)-0833, 2021).", "Spin–orbit coupling is left out, which can move the gradients at and beside W and Pt. In our tests it moved some heavy elements' by next to nothing, and Bi's in Bi₂Se₃ by over half.", "We haven't compared a gradient at W and Pt with measurement, so the known error doesn't cover it.", "The gradients are those of the magnetic state, whose order, uneven filling of the orbitals or slight distortion can give a site a gradient or an asymmetry that the structure's symmetry forbids. Where it makes a site's atoms differ, the largest is given. An NQR line leaves out the hyperfine field of that order, which would split it.", "The remaining notes are on the crystal's structure and ground state.", "r²SCAN can give a metal moments that are too large, or that the real one lacks, and can choose the wrong order."], "caution": "Some of these results are doubtful; see the notes after them.", "values": {"sites": {"W": {"Vzz_1e21_V_per_m2": 4.05, "asymmetry": 0.0}, "Mn": {"Vzz_1e21_V_per_m2": -1.0, "asymmetry": 0.0, "isotope": "55Mn", "quadrupole_coupling_size_MHz": 7.99, "highest_NQR_line_MHz": 2.4}, "Pt": {"Vzz_1e21_V_per_m2": -4.49, "asymmetry": 0.0, "Vzz_axis": "along c"}}}, "structure": {"cell": {"a": 2.759, "c": 7.872}, "sites": [["W", "1a", 0, 0, 0], ["Mn", "1b", 0, 0, 0.5], ["Pt", "2h", 0.5, 0.5, 0.2511]], "relaxed_in": "r²SCAN", "starting_structure": "a calculated one from the Alexandria database"}, "ground_state": {"method": "r²SCAN", "program": "dft", "energy_above_hull_meV_per_atom": 56, "magnetic_order": "antiferromagnetic"}, "notes_on_the_results": {"notes": ["By Löwdin's projections in the DFT code, Pt's d orbitals hold 8.94 electrons, and dxy + dx²−y² − (dxz + dyz)/2 − dz² is −0.04, with z along the axis of Vzz. These counts move charge from anions to cations, so they compare only between sites with like neighbours, and to about 0.03 electron. A positive imbalance makes Vzz more positive, but uneven p orbitals, which aren't counted, often outweigh it.", "The gradient at Pt is what is left of large parts that cancel.", "At W and Mn, a coarser mesh of k-points may change the gradient by up to a quarter, or by 0.04 × 10²¹ V/m² where it is small."]}, "run_times": {"this_property": ["r²SCAN single point with electric field gradients (8 atoms, 3,456 k-points, spin-polarised): 52 s on 16 vCPUs (Intel Xeon).", "r²SCAN single point with electric field gradients on a coarser k-mesh as a check (8 atoms, 1,600 k-points, spin-polarised): 66 s on 4 vCPUs (Intel Xeon).", "r²SCAN single point (8 atoms, 800 k-points, spin-polarised): 81 s on 4 vCPUs (Intel Xeon).", "Together these used 24 vCPU-minutes."]}}